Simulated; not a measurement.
{"formula": "TiSi2", "space_group": "Cmcm", "property": "barrier to an atom's migration", "of": {"atom": "Si", "mechanism": "vacancy", "path": "the easiest"}, "method": {"name": "r²SCAN in a supercell, on paths from nudged elastic bands in the learned potential PET-MAD", "program": "The DFT code, with UPET 0.3.1 and ASE 3.30 for the paths", "known_error": "For vacancies in eight pure metals in our tests, plain r²SCAN missed measured barriers by 0.12 eV on average."}, "notes": ["The barrier is the least energy, above the lowest form of one isolated vacancy, at which the hops that were found join into an endless path. The energy to make the vacancy, its binding to other defects, and zero-point motion are left out.", "The supercell has 54 atoms and repeats every 8.6 Å, with the crystal's lattice held. The vacancy is neutral, since the crystal is a metal.", "The potential's own values, the neighbours at the saddle and the size corrections come from structures that the learned potential PET-MAD relaxed and DFT didn't. The potential was trained on r²SCAN.", "Each energy has its own size correction, for the strain between the defect and its periodic copies, which the potential finds in a cell of 324 atoms.", "An element's sites are numbered in the order in which the structure lists them.", "Fixed settings of the search for hops, unless a run says otherwise: BFGS relaxes the defect's forms to 0.015 eV/Å or for 150 steps, whichever comes first. A band starts with 5 to 9 images between its ends, and has springs of 1 eV/Å² and the improved tangent. FIRE moves it to 0.3 eV/Å or for 25 steps, and then, with its top image climbing and looser limits for the others, to 0.04 eV/Å or for 80 steps. A band that passes a resting place is split there. A top image that hasn't settled is then moved on its own, by BFGS. A hop is given up if its ends relax to other places, if over 0.12 eV/Å is left on its top image, or if an atom jumps over 2.2 Å between images. In a larger cell BFGS relaxes each form and saddle to 0.01 eV/Å or for 110 steps, with a saddle kept from moving along its band. Any band still running 120 minutes into the search is stopped, and so is any relaxation at 180 minutes.", "Fixed settings of DFT's correction of a hop: it takes up to 10 quasi-Newton steps, which start from the potential's force constants and move no atom over 0.2 Å. They end once the next is predicted to change the energy by under 0.02 eV, or 0.06 after the last that is allowed, and that change is added. A saddle whose first forces reach 0.15 eV/Å (rms) is also tested by a step off it."], "caution": "Some of these results are doubtful; see the notes after them.", "values": {"barrier_eV": 0.26, "path_crosses_the_crystal": "along c", "hops_calculated_in_DFT": [{"between": "Si1 and Si1", "length_Å": 2.38, "direction": "in the bc plane", "saddle_above_the_lowest_form_eV": 0.26}], "neighbours_of_the_moving_atom": {"at_the_limiting_saddle": "4 Ti at 2.49 Å and 2 Si at 2.59 to 2.63 Å", "nearest_other_atom_there": "Ti at 3.48 Å", "nearest_Ti_there_had_they_not_moved": "2.42 Å", "nearest_Ti_when_it_is_on_its_lattice_site": "6 at 2.58 to 2.80 Å"}, "size_correction_in_the_barrier_eV": -0.01, "by_the_learned_potential_alone": {"barrier_eV": 0.26, "energies_along_the_limiting_hop_without_size_correction_eV": [0.0, 0.08, 0.21, 0.27, 0.23, 0.1, 0.01], "limiting_hop_bows_by_Å": 0.0}}, "structure": {"cell": {"a": 3.526, "b": 13.509, "c": 3.567}, "sites": [["Ti", "4c", 0, 0.1032, 0.25], ["Si", "4c", 0, 0.4417, 0.25], ["Si", "4c", 0, 0.7504, 0.25]], "relaxed_in": "r²SCAN", "starting_structure": "a calculated one from the Materials Project"}, "ground_state": {"method": "r²SCAN", "program": "dft", "energy_above_hull_meV_per_atom": 0, "magnetic_order": "none"}, "notes_on_the_results": {"notes": ["As the potential relaxes it, without DFT, the vacancy is lowest at Si1. It is 0.59 eV higher at Si2.", "For the saddle, DFT's energy is that of a structure which the potential relaxed and DFT didn't, since DFT's forces on it were already small. Only hops between Si's own sites were tried, though in an alloy a path through another element's may be lower.", "On the potential's vacancy and saddle, r²SCAN found forces of 0.09 eV/Å (rms). Relaxing the vacancy in r²SCAN moved atoms by up to 0.06 Å. That took 1 step for the vacancy.", "By the potential alone, on structures that it relaxed and with its size corrections, joining hops into one network in the ac plane takes 0.98 eV more than its own easiest path.", "No barrier is given for all three directions, since the lowest path that was found between Si's own sites needs a hop of 3.13 Å, while Ti's lie 2.58 Å from them, so that a cycle of jumps through those, which isn't tried, may be lower.", "In the supercell the potential has 0.27 eV for the saddle that limits its own easiest path, and on the same structures, with no atom moved, a second potential, PET-OMat, has 0.34 eV.", "The search follows a limited number of forms and hops, and can miss a lower path. Of 10 candidate hops, 4 were followed to a saddle."]}, "run_times": {"this_property": ["The learned potential PET-MAD, relaxations and nudged elastic bands for a vacancy's hops (53 atoms, at least 4 paths, minima and saddles relaxed again with 323 atoms): 5.0 min on 16 vCPUs (AMD EPYC).", "The learned potential PET-MAD, finite-difference Hessian to precondition DFT's steps, 2 runs (53 atoms): 32 to 34 s each on 4 vCPUs (Intel Xeon).", "r²SCAN single point, 3 runs (53 atoms, 72 k-points): 78 to 89 s each on 16 vCPUs, summing to 4.1 min.", "Together these used 2.5 vCPU-hours."]}}